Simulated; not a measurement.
{"material": "amorphous Dy₀.₆Hf₀.₄O₁.₄₆N₀.₁₆ on GaN", "family": "amorphous insulators on GaN and silicon carbide", "design": {"channel": "GaN", "host": "Dy", "guest": "Hf", "share": 0.4, "nitrogen": 0.1}, "what": "one cell of amorphous Dy₀.₆Hf₀.₄O₁.₄₆N₀.₁₆", "formula": "Dy22Hf15N6O54", "method": "Quenched from the melt with the learned potential PET-MAD, which also gave the vibrations, and relaxed with its cell in r²SCAN (our DFT code). The gap with vibrations is from one snapshot, so its difference from the gap at rest is noisy. A gap is at Γ. It passes over one filled level for every 20 anions, and up to as many empty ones that are spread over fewer than ten atoms. The optical permittivity is from r²SCAN in VASP.", "check_against_measurements": {"summary": "Barriers for holes were compared with 18 photoemission values from three groups, mostly of simple oxides on GaN. A change of insulator within one group's values was 0.63 eV off, against 1.03 eV for predicting no change, but among the metal oxides alone it was hardly better than predicting no change. Barriers for electrons failed the same check (1.6 eV off, no better than no change), and oxynitrides, the interface's own dipole and the other properties are unchecked.", "properties": {"barrier for holes": {"bar": "missed, with an error in a change of 0.63 eV, where 0.5 was allowed and predicting no change gives 1.03", "least_change_taken_as_resolved": "0.65 eV"}}, "failed": {"barrier for electrons": "an error in a change of 1.63 eV, against a bar of 0.50 and 1.60 for predicting no change"}}, "known_limit": "Against 12 measured cases on GaN and SiC, ten of this method's conduction edges were within about 0.8 eV, as often high as low. MgO's was about 3 eV too low, and that of an oxide of Al and Ti 1.5 eV too high. So a change in the barrier for electrons between insulators was no better than predicting none. Where our DFT code holds a lanthanide's 4f shell in the core, it uses pslibrary's PAW files with an added f projector. That projector was set by agreement with VASP, so a repeat in VASP isn't wholly independent.", "caveats": ["The learned potential treated Dy as Y. DFT has Dy with its 4f shell in the core, so the edges leave out any 4f levels.", "By our own rule, a cell is partly crystallised if its cations' strongest Bragg peak is over half a perfect crystal's. Glassy ones have 0.15 to 0.4 of it, and some lie between.", "The hybrid's gaps of these glasses can miss those of real films by about 2 eV either way. Silica's is 9.9 eV against a measured 8.9 (Afanas'ev and Stesmans, 2000), and MgO's barriers on GaN are 2.3 eV for holes and 0.1 for electrons, against a measured 1.2 and 2.8 (Supardan and colleagues, 2019)."], "quench_ps": 13.8, "partly_crystallised": false, "density_g_cm3": 8.84, "optical_permittivity_zz": 4.256, "gap_ev": {"r2scan": 3.555, "hse06": 4.422, "dielectric_dependent_pbe0": 5.033, "dielectric_dependent_pbe0_with_vibrations": 4.767}, "cations": {"Dy": {"anions_around": 6.591, "median_bond_angstrom": 2.316}, "Hf": {"anions_around": 6.0, "median_bond_angstrom": 2.104}}, "largest_force_left_ev_angstrom": 0.028, "structure_from_learned_potential": {"lattice_angstrom": [[11.06, 0.0, 0.0], [0.0, 11.06, 0.0], [0.0, 0.0, 11.06]], "sites_fractional": [["O", 0.5491, 0.6121, 0.3646], ["O", 0.5153, 0.7564, 0.0601], ["O", 0.0617, 0.0742, 0.0993], ["O", 0.4879, 0.5053, 0.0874], ["Dy", 0.5293, 0.6281, 0.9161], ["Hf", 0.647, 0.3898, 0.0832], ["O", 0.2688, 0.3735, 0.9667], ["Dy", 0.2783, 0.4336, 0.5696], ["Dy", 0.0022, 0.5953, 0.5645], ["O", 0.2967, 0.1115, 0.2206], ["O", 0.4684, 0.1114, 0.7839], ["Dy", 0.7589, 0.8124, 0.6494], ["O", 0.8683, 0.0928, 0.9393], ["O", 0.1061, 0.0437, 0.6991], ["O", 0.918, 0.7031, 0.732], ["Dy", 0.9565, 0.1021, 0.5135], ["Hf", 0.1446, 0.3991, 0.8395], ["O", 0.39, 0.6594, 0.5662], ["Dy", 0.5015, 0.1409, 0.1776], ["Hf", 0.1696, 0.6985, 0.3126], ["O", 0.0737, 0.2353, 0.8956], ["O", 0.8871, 0.6354, 0.9578], ["Hf", 0.445, 0.4763, 0.277], ["N", 0.1638, 0.5382, 0.7084], ["Hf", 0.8039, 0.5583, 0.8137], ["Dy", 0.8816, 0.1441, 0.1538], ["Hf", 0.0583, 0.6926, 0.8538], ["O", 0.0352, 0.3068, 0.1869], ["Dy", 0.1976, 0.2222, 0.0788], ["O", 0.6635, 0.474, 0.9055], ["O", 0.5212, 0.9249, 0.2872], ["O", 0.662, 0.6543, 0.7387], ["O", 0.0889, 0.5537, 0.2074], ["Dy", 0.8938, 0.7899, 0.0777], ["Dy", 0.66, 0.0604, 0.9171], ["Hf", 0.1165, 0.4034, 0.3239], ["Hf", 0.4958, 0.9496, 0.6828], ["N", 0.0505, 0.8311, 0.9614], ["Dy", 0.6788, 0.0138, 0.3906], ["O", 0.8493, 0.9405, 0.5274], ["O", 0.4414, 0.5117, 0.7511], ["Hf", 0.9016, 0.8369, 0.3759], ["Dy", 0.528, 0.3118, 0.8037], ["Dy", 0.5643, 0.5425, 0.5836], ["Dy", 0.7368, 0.6021, 0.3238], ["O", 0.022, 0.7979, 0.2412], ["O", 0.1674, 0.5479, 0.4359], ["O", 0.8271, 0.6936, 0.4812], ["O", 0.5043, 0.9943, 0.0387], ["O", 0.6915, 0.0688, 0.1871], ["O", 0.2828, 0.3877, 0.2245], ["N", 0.3392, 0.0181, 0.6002], ["O", 0.5556, 0.2473, 0.0078], ["O", 0.7062, 0.2292, 0.8129], ["O", 0.4392, 0.4103, 0.4529], ["Hf", 0.5988, 0.2936, 0.4333], ["Dy", 0.1755, 0.8975, 0.5697], ["O", 0.5957, 0.345, 0.6205], ["O", 0.7754, 0.5182, 0.154], ["Hf", 0.2759, 0.1158, 0.7483], ["O", 0.1285, 0.0412, 0.4315], ["N", 0.7604, 0.8029, 0.2578], ["O", 0.2539, 0.0478, 0.9186], ["O", 0.8156, 0.3052, 0.0445], ["Hf", 0.8772, 0.2508, 0.8467], ["O", 0.333, 0.6262, 0.2661], ["O", 0.2696, 0.2954, 0.7212], ["O", 0.9213, 0.2397, 0.6642], ["O", 0.9645, 0.4181, 0.4413], ["O", 0.326, 0.6631, 0.9218], ["O", 0.176, 0.7813, 0.733], ["O", 0.1973, 0.2959, 0.4512], ["O", 0.7049, 0.4544, 0.4535], ["O", 0.0557, 0.7608, 0.467], ["O", 0.5823, 0.8735, 0.5351], ["O", 0.2619, 0.8406, 0.3917], ["Dy", 0.1454, 0.9652, 0.2379], ["Dy", 0.4466, 0.7795, 0.3963], ["O", 0.8453, 0.492, 0.6542], ["O", 0.7429, 0.8885, 0.005], ["N", 0.5772, 0.3401, 0.2499], ["Dy", 0.0514, 0.015, 0.9001], ["O", 0.5087, 0.1393, 0.3987], ["Dy", 0.3068, 0.1338, 0.4264], ["Dy", 0.9457, 0.4642, 0.0715], ["Hf", 0.316, 0.6626, 0.7328], ["Dy", 0.3466, 0.8655, 0.9943], ["N", 0.7642, 0.2006, 0.4517], ["O", 0.1078, 0.5435, 0.9587], ["O", 0.9155, 0.0181, 0.316], ["O", 0.937, 0.4242, 0.8629], ["Dy", 0.2683, 0.5491, 0.076], ["O", 0.6663, 0.952, 0.7528], ["O", 0.4328, 0.8153, 0.7838], ["Hf", 0.8316, 0.3513, 0.5424], ["Hf", 0.6215, 0.876, 0.1393], ["O", 0.2424, 0.8127, 0.1506]]}, "structure_after_r2scan": {"lattice_angstrom": [[11.014, 0.01, 0.063], [0.01, 11.241, -0.032], [0.063, -0.032, 10.924]], "sites_fractional": [["O", 0.5512, 0.6098, 0.3657], ["O", 0.5185, 0.7571, 0.056], ["O", 0.0605, 0.0745, 0.1011], ["O", 0.4889, 0.5026, 0.0848], ["Dy", 0.5288, 0.6205, 0.9177], ["Hf", 0.6478, 0.3864, 0.0826], ["O", 0.2675, 0.3729, 0.9659], ["Dy", 0.2785, 0.4354, 0.5691], ["Dy", 0.0021, 0.5979, 0.5629], ["O", 0.2954, 0.1137, 0.2221], ["O", 0.4657, 0.115, 0.784], ["Dy", 0.7549, 0.8098, 0.6525], ["O", 0.8685, 0.0952, 0.9408], ["O", 0.1025, 0.0436, 0.7009], ["O", 0.9165, 0.6996, 0.7325], ["Dy", 0.9544, 0.0994, 0.5173], ["Hf", 0.1421, 0.3995, 0.8384], ["O", 0.3946, 0.6575, 0.5657], ["Dy", 0.5017, 0.139, 0.1785], ["Hf", 0.1718, 0.7013, 0.3105], ["O", 0.0744, 0.2353, 0.8955], ["O", 0.8873, 0.6334, 0.9602], ["Hf", 0.4461, 0.4764, 0.277], ["N", 0.1621, 0.5387, 0.7089], ["Hf", 0.8038, 0.557, 0.8142], ["Dy", 0.8811, 0.1454, 0.157], ["Hf", 0.0583, 0.6908, 0.8537], ["O", 0.0372, 0.3084, 0.1859], ["Dy", 0.1963, 0.2218, 0.0783], ["O", 0.6634, 0.4679, 0.9024], ["O", 0.5217, 0.9263, 0.2875], ["O", 0.66, 0.653, 0.7436], ["O", 0.0891, 0.5557, 0.2054], ["Dy", 0.8942, 0.7882, 0.0792], ["Dy", 0.6618, 0.0624, 0.9179], ["Hf", 0.1184, 0.4081, 0.3225], ["Hf", 0.4935, 0.9527, 0.683], ["N", 0.0511, 0.8293, 0.96], ["Dy", 0.6797, 0.0133, 0.39], ["O", 0.8469, 0.9404, 0.5326], ["O", 0.4399, 0.511, 0.7514], ["Hf", 0.9001, 0.8369, 0.3784], ["Dy", 0.5273, 0.309, 0.8047], ["Dy", 0.5661, 0.5387, 0.5842], ["Dy", 0.7389, 0.6022, 0.3256], ["O", 0.0226, 0.8001, 0.2417], ["O", 0.1699, 0.5504, 0.4353], ["O", 0.8252, 0.695, 0.4843], ["O", 0.5051, 0.9924, 0.0373], ["O", 0.6922, 0.0678, 0.1871], ["O", 0.2842, 0.3906, 0.2243], ["N", 0.337, 0.0223, 0.6007], ["O", 0.5585, 0.2431, 0.0078], ["O", 0.7077, 0.2266, 0.8094], ["O", 0.4416, 0.4117, 0.4535], ["Hf", 0.6009, 0.2917, 0.4335], ["Dy", 0.1754, 0.8988, 0.5707], ["O", 0.5929, 0.343, 0.6203], ["O", 0.7723, 0.5149, 0.1535], ["Hf", 0.2728, 0.1191, 0.7508], ["O", 0.1298, 0.0414, 0.4319], ["N", 0.7581, 0.8028, 0.2602], ["O", 0.2523, 0.0485, 0.921], ["O", 0.818, 0.3046, 0.0443], ["Hf", 0.8779, 0.251, 0.848], ["O", 0.3352, 0.6264, 0.2627], ["O", 0.268, 0.2952, 0.718], ["O", 0.9246, 0.2446, 0.6614], ["O", 0.9633, 0.429, 0.4347], ["O", 0.3273, 0.6637, 0.923], ["O", 0.174, 0.7767, 0.7286], ["O", 0.1941, 0.2998, 0.4509], ["O", 0.7058, 0.4513, 0.4515], ["O", 0.0543, 0.7623, 0.4679], ["O", 0.5808, 0.8726, 0.5358], ["O", 0.2643, 0.837, 0.3949], ["Dy", 0.1457, 0.9665, 0.2385], ["Dy", 0.4502, 0.7773, 0.3951], ["O", 0.8419, 0.4918, 0.6519], ["O", 0.7493, 0.8924, 0.006], ["N", 0.5747, 0.3381, 0.2491], ["Dy", 0.0505, 0.0133, 0.9028], ["O", 0.5107, 0.1397, 0.3985], ["Dy", 0.3044, 0.1391, 0.4279], ["Dy", 0.9455, 0.4637, 0.0728], ["Hf", 0.3173, 0.6631, 0.7319], ["Dy", 0.3496, 0.8642, 0.9926], ["N", 0.769, 0.2016, 0.4477], ["O", 0.1071, 0.542, 0.9581], ["O", 0.9128, 0.0154, 0.3183], ["O", 0.9363, 0.4236, 0.8623], ["Dy", 0.2683, 0.545, 0.0745], ["O", 0.6631, 0.9526, 0.7544], ["O", 0.4247, 0.8208, 0.7804], ["Hf", 0.8367, 0.353, 0.5373], ["Hf", 0.6219, 0.8763, 0.1372], ["O", 0.2452, 0.816, 0.1529]]}, "run_times": ["r²SCAN and HSE06 on the channel's crystal in our DFT code (4 atoms): 11 s on 16 vCPUs (Intel Xeon).", "melt, quench and vibrations of the glass with PET-MAD, 6 runs (97 atoms): 1,806 to 2,161 s each on 4 vCPUs (AMD EPYC).", "r²SCAN relaxation of the glass in our DFT code, 6 runs (97 atoms): 147 to 404 s each on 16 vCPUs (AMD EPYC, Intel Xeon).", "levels of the glass in our DFT code, once with HSE06 and twice with dielectric-dependent PBE0, 6 runs (97 atoms): 408 to 1,083 s each on 16 vCPUs (AMD EPYC, Intel Xeon).", "melt and quench of the insulator on the channel with PET-MAD, 10 runs (281 atoms): 650 to 1,600 s each on 16 vCPUs (AMD EPYC, Intel Xeon).", "r²SCAN relaxation of the stack in our DFT code, 10 runs (371 atoms): 415 to 814 s each on 16 vCPUs (AMD EPYC, Intel Xeon)."]}